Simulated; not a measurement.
{"formula": "ZnS", "space_group": "P6_3mc", "property": "spontaneous polarisation and its reversal", "method": {"name": "r²SCAN, by the Berry phase along a path from a relaxed non-polar structure, at 0 K", "program": "The DFT code, with our own scripts for that structure, the path, the branch and the barrier", "known_error": "The error of these figures isn't known, since our tests against measurement counted no such run."}, "notes": ["Of six far references that were found, DFT was given only the two that a learned potential, PET-OMat, chose after relaxing each itself. No value here is the potential's.", "References were sought only in the crystal's primitive cell. An antipolar order that needs a larger cell wasn't tried, and could lie far lower, even below the crystal.", "The search can miss a real ferroelectric, as in our tests it did NaNO₂, which reverses by turning its groups.", "The remaining notes are on the crystal's structure and ground state.", "The gap in r²SCAN is typically 20 to 30% too narrow, by our tests."], "caution": "Some of these results are doubtful; see the notes after them.", "values": {"spontaneous_polarisation_μC_per_cm2": null, "switching_barrier_upper_bound_meV_per_atom": null, "polar_well_depth_upper_bound_meV_per_atom": null, "ideal_switching_field_upper_bound_MV_per_cm": null}, "structure": {"cell": {"a": 3.811, "c": 49.799}, "sites": [["Zn", "2a", 0, 0, 0], ["Zn", "2a", 0, 0, 0.1252], ["Zn", "2a", 0, 0, 0.3126], ["Zn", "2b", "1/3", "2/3", 0.0626], ["Zn", "2b", "1/3", "2/3", 0.2501], ["Zn", "2b", "1/3", "2/3", 0.4375], ["Zn", "2b", "1/3", "2/3", 0.6876], ["Zn", "2b", "1/3", "2/3", 0.875], ["S", "2a", 0, 0, 0.0469], ["S", "2a", 0, 0, 0.172], ["S", "2a", 0, 0, 0.3594], ["S", "2b", "1/3", "2/3", 0.1095], ["S", "2b", "1/3", "2/3", 0.297], ["S", "2b", "1/3", "2/3", 0.4844], ["S", "2b", "1/3", "2/3", 0.7345], ["S", "2b", "1/3", "2/3", 0.9219]], "relaxed_in": "r²SCAN", "starting_structure": "a measured one from the Crystallography Open Database"}, "ground_state": {"method": "r²SCAN", "program": "dft", "energy_above_hull_meV_per_atom": 0, "magnetic_order": "none"}, "notes_on_the_results": {"notes": ["This run failed a check, so its figures are only in these notes, as calculated, and aren't given as values. The route that was found is so long and so high that it says little of the crystal's own polarisation.", "The polarisation came out as 63.7 μC/cm², along +c. The polarisation is the change from the reference, a non-polar structure halfway to the reversed crystal, on the one branch that the Berry phase follows over 12 points of a path from there to the crystal, which are interpolated and not relaxed. It is the charge that this route carries, and one that moves other atoms, or turns whole molecules, can give another size or the opposite sign.", "Relaxed with its symmetry held, the reference has space group Cmce, and came out 180 meV per atom above the crystal.", "With its own axes and origin, it has a = 3.908 Å, b = 6.707 Å and c = 51.552 Å, with Zn at 8f (0, 0.0064, 0.2203), Zn at 8f (0, 0.1658, 0.6023), Zn at 8f (0, 0.167, 0.4795), Zn at 8f (0, 0.1681, 0.3568), S at 8f (0, 0.1665, 0.6524), S at 8f (0, 0.1676, 0.5297), S at 8f (0, 0.1688, 0.4069) and S at 8f (0, 0.1706, 0.2827).", "From the reference to the crystal, the crystal's sites move along the polarisation by Zn1 +0.85, Zn2 +1.21, Zn3 +0.35, Zn4 +0.13, Zn5 +1.32, Zn6 +0.70, Zn7 +0.24, Zn8 +1.43, S1 −0.19, S2 −0.08, S3 +0.19, S4 −0.03, S5 +0.03, S6 −0.07, S7 +0.08 and S8 +0.07 Å, measured from the mean of the S atoms. The largest shift in any direction is 2.05 Å, of Zn.", "Barrier to reversal: at most 332 meV per atom, at 48% of the way from the crystal to the reference. The points between the two are interpolated and not relaxed, so the hump may be far smaller or absent on a better path, and another route could be easier. Without the hump, the barrier would be the reference's own height.", "Ideal switching field: at most 117 MV/cm, from the path's steepest slope of the energy against the polarisation, with the whole crystal turning over at once. Real crystals switch at far lower fields, by moving the walls between domains, if they don't break down first.", "The path has a gap at every point that was calculated, and the reference's is 2.60 eV.", "The search found only far references, which take a large shear, or a shift of over 1.2 Å for some atom or 0.56 Å as a root mean square. A real crystal may well not switch by so long a route.", "A path with a barrier of over 300 meV per atom doesn't show that a field could reverse the crystal."]}, "run_times": {"this_property": ["The learned potential PET-OMat, screening of polarisation-switching paths (32 atoms, 6 paths): 50 s on 4 vCPUs (Intel Xeon).", "r²SCAN relaxation, 6 runs (32 atoms): from 16 s (36 k-points, 2 steps) to 58 s (36 k-points, 14 steps) on 16 vCPUs (AMD EPYC), summing to 3.1 min.", "r²SCAN single point with band energies, 2 runs (32 atoms, 36 k-points): 21 s (bands at 28 k-points) and 25 s (bands at 45 k-points) on 16 vCPUs (AMD EPYC).", "r²SCAN single point with Berry-phase polarisation, 12 runs (32 atoms, 98 k-points): 2.3 to 10 min each on 16 vCPUs (AMD EPYC), summing to 78 min.", "Together these used 22 vCPU-hours."]}}